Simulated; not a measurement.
{"formula": "Cs3SrSn2Br9", "space_group": "P-3m1", "property": "band gap", "method": {"name": "HSE06, without phonons or spin–orbit coupling, but for the values that name the coupling", "program": "dft", "known_error": "In our tests on 31 oxides and halides of Zn, Cd, Ga, In, Ge, Sn or Sb, HSE06's gap was nearly always narrower than the measured one, by 0.55 eV on average."}, "notes": ["The change that spin–orbit coupling makes to the gap is from HSE06 made self-consistent with it."], "structure": {"cell": {"a": 8.253, "c": 10.11}, "sites": [["Cs", "1a", 0, 0, 0], ["Cs", "2d", "1/3", "2/3", 0.3311], ["Sr", "1b", 0, 0, 0.5], ["Sn", "2d", "1/3", "2/3", 0.8376], ["Br", "3e", 0.5, 0, 0], ["Br", "6i", 0.1686, 0.8314, 0.6692]], "relaxed_in": "r²SCAN+rVV10", "starting_structure": "a calculated one from the Alexandria database"}, "values": {"band_gap_eV": 2.58, "gap_type": "direct", "valence_top_at": "Γ", "conduction_bottom_at": "Γ", "least_direct_gap_eV": 2.58, "band_gap_with_spin_orbit_eV": 2.42, "least_direct_gap_with_spin_orbit_eV": 2.42}, "ground_state": {"method": "r²SCAN+rVV10", "program": "dft", "energy_above_hull_meV_per_atom": 34, "band_gap_eV": 2.23, "band_gap_with_spin_orbit_eV": 2.07, "magnetic_order": "none"}, "run_times": {"this_property": ["HSE06 single point with band energies (15 atoms, 18 k-points, bands at 1 k-point): 23 s on 16 vCPUs (Intel Xeon).", "HSE06 single point (15 atoms, 9 k-points): 13 s on 16 vCPUs (Intel Xeon).", "HSE06+SOC single point (15 atoms, 9 k-points): 46 s on 16 vCPUs (Intel Xeon).", "Together these used 22 vCPU-minutes."]}}